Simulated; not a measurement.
{"formula": "HgAuAsS3", "space_group": "Cc", "property": "relaxed structure and formation energy", "method": {"name": "r²SCAN+rVV10", "program": "dft", "known_error": "On layered crystals in our tests, it missed measured formation enthalpies by 0.08 eV per atom and volumes by 1.9% on average. Its competing phases and elements may have used any of our builds. Put on one zero, their energies agreed within 0.13 meV per atom in nine of ten, but about one magnetic run in fifty ended in another state."}, "notes": ["A learned potential took the relaxation's first steps, and DFT finished it. No distortion of lower symmetry was looked for, except any that an order of spins or orbitals brings, so the crystal may be unstable against one.", "The values with spin–orbit coupling rest on a further run, with no atom moved. All the others leave it out.", "The hull is built from a list of measured and predicted phases of these elements, in the same method. Most of those were relaxed by a learned potential and then loosely by DFT, which in a few left the potential's cell as it was.", "In our tests the cohesive energies of 22 transition metals missed by 0.4 eV per atom on average, and a compound carries its elements' errors in proportion.", "A label such as S1 counts that element's sites, in the structure's order.", "Our list of phases has no other structure of this formula, so none was compared.", "The gap in r²SCAN+rVV10 is typically 20 to 30% too narrow, by our tests."], "values": {"formation_energy_eV_per_atom": -0.127, "energy_above_hull_meV_per_atom": 43, "cohesive_energy_eV_per_atom": 2.94, "band_gap_eV": 1.49, "gap_is_direct": false, "least_direct_gap_eV": 1.65, "density_g_per_cm3": 6.87, "volume_Å3_per_atom": 22.9, "magnetic_order": "none", "formation_energy_with_spin_orbit_eV_per_atom": -0.122, "band_gap_with_spin_orbit_eV": 1.41, "least_direct_gap_with_spin_orbit_eV": 1.59, "dimensions_of_bonding": 2, "is_polar": true, "nearest_neighbours_Å": {"As–S": 2.26, "Au–S": 2.35, "Hg–S": 2.39}, "neighbours": {"Hg": "4 S (2 at 2.39 to 2.41 and 2 at 3.10 to 3.12 Å, the nearest two 156° apart) [HgS₄, with angles of 75 to 156°; 1 more S at 3.34 Å]", "Au": "5 S (2 at 2.35 and 3 at 2.92 to 3.15 Å, the nearest two 171° apart) [1 more S at 3.50 Å]", "As": "3 S (1 at 2.26, 1 at 2.28 and 1 at 2.31 Å) [AsS₃ trigonal pyramid]", "S1": "1 As at 2.31 Å and 2 Au at 2.35 Å", "S2": "1 As at 2.26 Å, 2 Hg at 2.39 and 3.10 Å and 1 Au at 2.92 Å", "S3": "1 As at 2.28 Å, 2 Hg at 2.41 and 3.12 Å and 2 Au at 3.14 and 3.15 Å"}, "shortest_distances_of_other_pairs_Å": {"Hg–Au": 3.26, "Au–As": 3.4, "Au–Au": 3.91}, "lowest_mixture_of_other_formulas": [{"formula": "As2S3", "space_group": "P2_1/c", "share_of_atoms": 0.417, "formation_energy_eV_per_atom": -0.172, "structure_is_from": "the Materials Project"}, {"formula": "HgAu2S2", "space_group": "C2/m", "share_of_atoms": 0.417, "formation_energy_eV_per_atom": -0.14, "structure_is_from": "OQMD"}, {"formula": "HgS", "space_group": "P3_221", "share_of_atoms": 0.167, "formation_energy_eV_per_atom": -0.242, "structure_is_from": "the Materials Project"}], "energy_above_that_mixture_meV_per_atom": 43}, "structure": {"cell": {"a": 6.616, "b": 11.397, "c": 7.818, "beta": 111.17}, "sites": [["Hg", "4a", 0, 0.1534, 0], ["Au", "4a", 0.0886, 0.4929, 0.5275], ["As", "4a", 0.4763, 0.3457, 0.9453], ["S", "4a", 0.114, 0.3863, 0.7923], ["S", "4a", 0.1183, -0.0011, 0.3483], ["S", "4a", 0.5264, 0.2133, 0.7459]], "relaxed_in": "r²SCAN+rVV10", "before_relaxation": {"source": "a calculated one from the Alexandria database", "space_group": "Cc", "cell": {"a": 7.011, "b": 12.008, "c": 8.049, "beta": 111.31}, "sites": [["Hg", "4a", 0, 0.1398, 0], ["Au", "4a", 0.0868, 0.4959, 0.5054], ["As", "4a", 0.4472, 0.3495, 0.9172], ["S", "4a", 0.104, 0.3975, 0.7653], ["S", "4a", 0.1046, 0.002, 0.3418], ["S", "4a", 0.4906, 0.2261, 0.718]]}}, "notes_on_the_results": {"notes": ["Through its 4 S, Hg shares an edge with 1 As, and corners with 4 Hg (Hg–S–Hg 114 to 146°), 6 Au and 2 As. Through its 5 S, Au shares edges with 2 Au, and corners with 6 Hg and 5 As. Through its 3 S, As shares an edge with 1 Hg, and corners with 2 Hg and 5 Au.", "The strongest bonds, judged by their lengths, form layers, and the shortest contact between those is Hg–S at 3.12 Å.", "The formation energy is relative to solid Hg, fcc Au, grey As and orthorhombic S₈.", "No moments survive from a start with parallel spins.", "The band gap is indirect, from the zone-boundary point k = (0.5, 0.5, 0) to a point near k = (0.5, 0, −0.59). The least direct gap lies at a point near k = (0.51, 0.38, −0.05). Here k is in the reciprocal axes of the conventional cell."]}, "run_times": {"relaxation_and_ground_state": ["The learned potential PET-MAD, first guess at the structure, which DFT may not use (12 atoms): 17 s on 4 vCPUs (AMD EPYC).", "r²SCAN+rVV10 single point, 2 runs (12 atoms): 10 s (3×3×3 k-mesh) and 26 s (32 k-points, spin-polarised) on 4 vCPUs (Intel Xeon).", "r²SCAN+rVV10 relaxation, 2 runs (12 atoms): 13 s (180 k-points, 2 steps) and 25 s (32 k-points, 9 steps) on 16 vCPUs (Intel Xeon).", "r²SCAN+rVV10 single point with band energies, 3 runs (12 atoms, 36 k-points): from 11 s (bands at 52 k-points) to 18 s (bands at 35 k-points) on 16 vCPUs (Intel Xeon), summing to 41 s.", "r²SCAN+rVV10+SOC single point with band energies (12 atoms, 3×3×3 k-mesh, bands at 13 k-points): 22 s on 16 vCPUs (Intel Xeon).", "Together these used 30 vCPU-minutes."]}}